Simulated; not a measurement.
{"formula": "RbSnI3", "space_group": "Pnma", "property": "infrared spectrum", "method": {"name": "r²SCAN+rVV10, from the harmonic vibrations at Γ and the Born charges, with the response to a field in r²SCAN", "program": "dft", "known_error": "In our tests of r²SCAN on 200 measured infrared and Raman lines of 41 crystals, half of the frequencies were within 1.6% and nine in ten within 7%, soft ones worst, but no intensity was compared with a measurement."}, "notes": ["By symmetry, the optical modes are 10Ag + 5B1g + 10B2g + 5B3g, seen in Raman spectra alone; 9B1u + 4B2u + 9B3u, seen in infrared spectra alone; and 5Au, seen in neither.", "Only a few kinds of bond are examined in naming a mode's motion, so it may also stretch others.", "The lines are at their harmonic, transverse frequencies. Stability away from Γ wasn't calculated. Intensities are areas, averaged over directions and for a mole of the formula as it's written. A relative one has the largest as 100, and is null where symmetry forbids the line. Brackets give the direction of the field that is absorbed. Only the main shares of the kinetic energy are given.", "The values leave out spin–orbit coupling.", "The remaining notes are on the crystal's structure and ground state.", "The gap of a halide in r²SCAN+rVV10 is typically 25 to 35% too narrow, by our tests.", "With spin–orbit coupling a gap in r²SCAN+rVV10 is usually too narrow, so it needn't be nearer the real one than the gap without."], "caution": "Some of these results are doubtful; see the notes after them.", "values": {"infrared_active_lines": 22, "strongest_line_cm-1": 47, "its_intensity_km_per_mol": 228, "total_intensity_km_per_mol": 617, "highest_polar_longitudinal_frequency_cm-1": 146, "lines": [{"frequency_cm-1": 20, "symmetry": "Ag", "relative_intensity": null, "raman_active": true, "kinetic_energy": "I 62%, Rb 28%"}, {"frequency_cm-1": 22, "symmetry": "B1u (∥ c)", "relative_intensity": 0, "raman_active": false, "kinetic_energy": "I 71%, Sn 26%"}, {"frequency_cm-1": 24, "symmetry": "Au", "relative_intensity": null, "raman_active": false, "kinetic_energy": "I 59%, Sn 37%"}, {"frequency_cm-1": 29, "symmetry": "B1g", "relative_intensity": null, "raman_active": true, "kinetic_energy": "I 59%, Sn 24%, Rb 17%"}, {"frequency_cm-1": 29, "symmetry": "B3u (∥ a)", "relative_intensity": 2, "raman_active": false, "kinetic_energy": "I 75%, Rb 19%"}, {"frequency_cm-1": 30, "symmetry": "B2g", "relative_intensity": null, "raman_active": true, "kinetic_energy": "I 77%, Sn 20%"}, {"frequency_cm-1": 31, "symmetry": "Ag", "relative_intensity": null, "raman_active": true, "kinetic_energy": "I 68%, Rb 17%, Sn 15%"}, {"frequency_cm-1": 34, "symmetry": "B3g", "relative_intensity": null, "raman_active": true, "kinetic_energy": "Sn 67%, I 31%"}, {"frequency_cm-1": 37, "symmetry": "B1g", "relative_intensity": null, "raman_active": true, "kinetic_energy": "I 37%, Sn 35%, Rb 28%"}, {"frequency_cm-1": 38, "symmetry": "B1u (∥ c)", "relative_intensity": 1, "raman_active": false, "kinetic_energy": "I 87%"}, {"frequency_cm-1": 39, "symmetry": "Ag", "relative_intensity": null, "raman_active": true, "kinetic_energy": "I 75%"}, {"frequency_cm-1": 40, "symmetry": "Au", "relative_intensity": null, "raman_active": false, "kinetic_energy": "I 54%, Sn 39%", "motion": "stretches Sn–I"}, {"frequency_cm-1": 40, "symmetry": "B2u (∥ b)", "relative_intensity": 12, "raman_active": false, "kinetic_energy": "Sn 39%, I 33%, Rb 27%"}, {"frequency_cm-1": 41, "symmetry": "B3u (∥ a)", "relative_intensity": 1, "raman_active": false, "kinetic_energy": "I 66%, Sn 21%"}, {"frequency_cm-1": 42, "symmetry": "B3u (∥ a)", "relative_intensity": 0, "raman_active": false, "kinetic_energy": "I 58%, Rb 29%"}, {"frequency_cm-1": 45, "symmetry": "B2g", "relative_intensity": null, "raman_active": true, "kinetic_energy": "I 53%, Sn 24%, Rb 23%"}, {"frequency_cm-1": 46, "symmetry": "B3g", "relative_intensity": null, "raman_active": true, "kinetic_energy": "I 91%"}, {"frequency_cm-1": 47, "symmetry": "B2u (∥ b)", "relative_intensity": 100, "raman_active": false, "kinetic_energy": "I 63%, Sn 37%", "motion": "stretches Sn–I"}, {"frequency_cm-1": 48, "symmetry": "B2g", "relative_intensity": null, "raman_active": true, "kinetic_energy": "I 80%"}, {"frequency_cm-1": 51, "symmetry": "Au", "relative_intensity": null, "raman_active": false, "kinetic_energy": "I 63%, Rb 23%"}, {"frequency_cm-1": 54, "symmetry": "B3g", "relative_intensity": null, "raman_active": true, "kinetic_energy": "Rb 78%"}, {"frequency_cm-1": 54, "symmetry": "Ag", "relative_intensity": null, "raman_active": true, "kinetic_energy": "I 50%, Rb 34%, Sn 16%"}, {"frequency_cm-1": 54, "symmetry": "B2g", "relative_intensity": null, "raman_active": true, "kinetic_energy": "I 59%, Rb 25%, Sn 17%"}, {"frequency_cm-1": 56, "symmetry": "Ag", "relative_intensity": null, "raman_active": true, "kinetic_energy": "I 82%, Sn 17%"}, {"frequency_cm-1": 56, "symmetry": "B1u (∥ c)", "relative_intensity": 3, "raman_active": false, "kinetic_energy": "Rb 75%, I 19%"}, {"frequency_cm-1": 56, "symmetry": "B1g", "relative_intensity": null, "raman_active": true, "kinetic_energy": "I 57%, Sn 41%", "motion": "stretches Sn–I"}, {"frequency_cm-1": 56, "symmetry": "Au", "relative_intensity": null, "raman_active": false, "kinetic_energy": "Rb 64%, I 27%"}, {"frequency_cm-1": 57, "symmetry": "B2g", "relative_intensity": null, "raman_active": true, "kinetic_energy": "I 87%"}, {"frequency_cm-1": 58, "symmetry": "B3g", "relative_intensity": null, "raman_active": true, "kinetic_energy": "I 67%, Sn 24%", "motion": "stretches Sn–I"}, {"frequency_cm-1": 61, "symmetry": "B1u (∥ c)", "relative_intensity": 0, "raman_active": false, "kinetic_energy": "I 90%"}, {"frequency_cm-1": 65, "symmetry": "B2u (∥ b)", "relative_intensity": 23, "raman_active": false, "kinetic_energy": "Rb 53%, I 44%"}, {"frequency_cm-1": 66, "symmetry": "B2g", "relative_intensity": null, "raman_active": true, "kinetic_energy": "Rb 56%, I 33%"}, {"frequency_cm-1": 66, "symmetry": "B1g", "relative_intensity": null, "raman_active": true, "kinetic_energy": "I 50%, Rb 49%"}, {"frequency_cm-1": 67, "symmetry": "B1u (∥ c)", "relative_intensity": 12, "raman_active": false, "kinetic_energy": "Rb 72%, I 25%"}, {"frequency_cm-1": 68, "symmetry": "B3u (∥ a)", "relative_intensity": 14, "raman_active": false, "kinetic_energy": "Rb 61%, I 39%"}, {"frequency_cm-1": 68, "symmetry": "Ag", "relative_intensity": null, "raman_active": true, "kinetic_energy": "I 51%, Rb 49%"}, {"frequency_cm-1": 69, "symmetry": "B3u (∥ a)", "relative_intensity": 0, "raman_active": false, "kinetic_energy": "Rb 53%, I 46%"}, {"frequency_cm-1": 72, "symmetry": "B2g", "relative_intensity": null, "raman_active": true, "kinetic_energy": "Rb 54%, I 40%"}, {"frequency_cm-1": 74, "symmetry": "Ag", "relative_intensity": null, "raman_active": true, "kinetic_energy": "Rb 55%, I 34%"}, {"frequency_cm-1": 77, "symmetry": "B3u (∥ a)", "relative_intensity": 6, "raman_active": false, "kinetic_energy": "I 87%", "motion": "stretches Sn–I"}, {"frequency_cm-1": 80, "symmetry": "Au", "relative_intensity": null, "raman_active": false, "kinetic_energy": "I 97%", "motion": "stretches Sn–I"}, {"frequency_cm-1": 80, "symmetry": "B2u (∥ b)", "relative_intensity": 0, "raman_active": false, "kinetic_energy": "I 95%"}, {"frequency_cm-1": 83, "symmetry": "B1g", "relative_intensity": null, "raman_active": true, "kinetic_energy": "I 97%", "motion": "stretches Sn–I"}, {"frequency_cm-1": 84, "symmetry": "B3g", "relative_intensity": null, "raman_active": true, "kinetic_energy": "I 97%", "motion": "stretches Sn–I"}, {"frequency_cm-1": 84, "symmetry": "B1u (∥ c)", "relative_intensity": 7, "raman_active": false, "kinetic_energy": "I 68%, Sn 18%", "motion": "stretches Sn–I"}, {"frequency_cm-1": 87, "symmetry": "B1u (∥ c)", "relative_intensity": 2, "raman_active": false, "kinetic_energy": "I 97%"}, {"frequency_cm-1": 90, "symmetry": "B3u (∥ a)", "relative_intensity": 0, "raman_active": false, "kinetic_energy": "I 90%"}, {"frequency_cm-1": 91, "symmetry": "Ag", "relative_intensity": null, "raman_active": true, "kinetic_energy": "I 91%", "motion": "stretches Sn–I"}, {"frequency_cm-1": 94, "symmetry": "B2g", "relative_intensity": null, "raman_active": true, "kinetic_energy": "I 91%"}, {"frequency_cm-1": 107, "symmetry": "B3u (∥ a)", "relative_intensity": 40, "raman_active": false, "kinetic_energy": "Sn 61%, I 38%", "motion": "stretches Sn–I"}, {"frequency_cm-1": 117, "symmetry": "B2g", "relative_intensity": null, "raman_active": true, "kinetic_energy": "Sn 56%, I 39%", "motion": "stretches Sn–I"}, {"frequency_cm-1": 118, "symmetry": "Ag", "relative_intensity": null, "raman_active": true, "kinetic_energy": "Sn 55%, I 43%", "motion": "stretches Sn–I"}, {"frequency_cm-1": 118, "symmetry": "B1u (∥ c)", "relative_intensity": 2, "raman_active": false, "kinetic_energy": "Sn 51%, I 46%", "motion": "stretches Sn–I"}, {"frequency_cm-1": 121, "symmetry": "B1u (∥ c)", "relative_intensity": 44, "raman_active": false, "kinetic_energy": "Sn 68%, I 31%", "motion": "stretches Sn–I"}, {"frequency_cm-1": 127, "symmetry": "Ag", "relative_intensity": null, "raman_active": true, "kinetic_energy": "Sn 56%, I 44%", "motion": "stretches Sn–I"}, {"frequency_cm-1": 139, "symmetry": "B2g", "relative_intensity": null, "raman_active": true, "kinetic_energy": "Sn 56%, I 42%", "motion": "stretches Sn–I"}, {"frequency_cm-1": 144, "symmetry": "B3u (∥ a)", "relative_intensity": 0, "raman_active": false, "kinetic_energy": "Sn 62%, I 37%", "motion": "stretches Sn–I"}]}, "structure": {"cell": {"a": 10.176, "b": 4.698, "c": 17.258}, "sites": [["Rb", "4c", 0.0864, 0.25, 0.1715], ["Sn", "4c", 0.3403, 0.25, 0.9398], ["I", "4c", 0.1972, 0.25, 0.7883], ["I", "4c", 0.3395, 0.25, 0.5053], ["I", "4c", 0.4708, 0.25, 0.1203]], "relaxed_in": "r²SCAN+rVV10", "starting_structure": "a measured one from the Crystallography Open Database"}, "ground_state": {"method": "r²SCAN+rVV10", "program": "dft", "energy_above_hull_meV_per_atom": 0, "magnetic_order": "none"}, "notes_on_the_results": {"notes": ["The Born charges, as means over directions and each element's atoms, are 1.36 for Rb, 3.53 for Sn and −1.63 for I. A line's dipole needn't follow from the mean Born charges, since their principal values run from 2.40 to 4.79 for Sn and from −2.80 to −0.62 for I.", "The lowest vibration at Γ, at 20 cm⁻¹, is too near zero to tell whether the crystal would distort.", "The remaining notes are on the crystal's structure and ground state.", "Learned potentials relaxed some other structures of this formula and put them higher, and DFT didn't calculate them, so one may still be lower.", "The ground state's band edges weren't searched for again with spin–orbit coupling, so its gap with that may be too wide."]}, "run_times": {"this_property": ["r²SCAN+rVV10 finite-difference Γ-point phonons with their ground state (20 atoms, 20 k-points): 3.7 min on 16 vCPUs (Intel Xeon).", "r²SCAN DFPT permittivity and Born charges with their ground state (20 atoms, 20 k-points, further k-points of its own for the field's response): 2.6 min on 16 vCPUs (Intel Xeon).", "Together these used 1.7 vCPU-hours."]}}